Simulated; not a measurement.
{"formula": "Gd2H2Br3Cl", "space_group": "P3m1", "property": "electric field gradients and quadrupole couplings", "method": {"name": "r²SCAN+rVV10", "program": "dft", "known_error": "In our tests on 74 crystals, none a known magnet or with a U, 83 quadrupole couplings lay typically 10% from the measured ones, but small ones can be far off, and in four salts with nearly degenerate d orbitals Fe's Mössbauer splittings were mostly 1.6 to 3 times too large."}, "notes": ["The gradients are for atoms at rest. Vzz is the tensor's principal value of largest size. A coupling is the size of eQVzz/h, for the isotope's tabulated quadrupole moment Q (Stone, IAEA, INDC(NDS)-0833, 2021). A site's number counts its element's sites in the structure's order.", "Spin–orbit coupling is left out, which can move the gradients at and beside Gd. In our tests it moved some heavy elements' by next to nothing, and Bi's in Bi₂Se₃ by over half.", "The gradient at Gd1 and Gd2 is less sure than the known error says: in our tests on three metals, Gd's was 0.4 to 1.6 times the measured one.", "The gradients are those of the magnetic state, whose order, uneven filling of the orbitals or slight distortion can give a site a gradient or an asymmetry that the structure's symmetry forbids. Where it makes a site's atoms differ, the largest is given. An NQR line leaves out the hyperfine field of that order, which would split it.", "Our tests had no ²H.", "The remaining notes are on the crystal's structure and ground state.", "The gap of a halide in r²SCAN+rVV10 is typically 25 to 35% too narrow, by our tests.", "r²SCAN+rVV10 can choose the wrong magnetic order, or give one to a crystal that really has none."], "structure": {"cell": {"a": 3.843, "c": 13.713}, "sites": [["Gd", "1a", 0, 0, 0], ["Gd", "1a", 0, 0, 0.4882], ["H", "1b", "1/3", "2/3", 0.4896], ["H", "1c", "2/3", "1/3", -0.0001], ["Br", "1b", "1/3", "2/3", 0.1403], ["Br", "1b", "1/3", "2/3", 0.8596], ["Br", "1c", "2/3", "1/3", 0.6292], ["Cl", "1c", "2/3", "1/3", 0.3622]], "relaxed_in": "r²SCAN+rVV10", "starting_structure": "a calculated one from the Open Quantum Materials Database"}, "values": {"sites": {"Gd1": {"Vzz_1e21_V_per_m2": 9.44, "asymmetry": 0.01, "isotope": "155Gd", "quadrupole_coupling_size_MHz": 290, "highest_NQR_line_MHz": 145}, "Gd2": {"Vzz_1e21_V_per_m2": 11.4, "asymmetry": 0.0, "isotope": "155Gd", "quadrupole_coupling_size_MHz": 350, "highest_NQR_line_MHz": 175}, "H1": {"Vzz_1e21_V_per_m2": -0.49, "asymmetry": 0.0, "isotope": "2H", "quadrupole_coupling_size_MHz": 0.034, "highest_NQR_line_MHz": 0.025}, "H2": {"Vzz_1e21_V_per_m2": -0.49, "asymmetry": 0.0, "isotope": "2H", "quadrupole_coupling_size_MHz": 0.034, "highest_NQR_line_MHz": 0.025}, "Br1": {"Vzz_1e21_V_per_m2": 4.16, "asymmetry": 0.0, "isotope": "79Br", "quadrupole_coupling_size_MHz": 31.1, "highest_NQR_line_MHz": 15.5}, "Br2": {"Vzz_1e21_V_per_m2": 4.21, "asymmetry": 0.0, "isotope": "79Br", "quadrupole_coupling_size_MHz": 31.5, "highest_NQR_line_MHz": 15.7}, "Br3": {"Vzz_1e21_V_per_m2": 3.61, "asymmetry": 0.0, "isotope": "79Br", "quadrupole_coupling_size_MHz": 26.9, "highest_NQR_line_MHz": 13.5}, "Cl": {"Vzz_1e21_V_per_m2": 0.061, "asymmetry": 0.15, "Vzz_axis": "along c", "isotope": "35Cl", "quadrupole_coupling_size_MHz": 0.12, "highest_NQR_line_MHz": 0.06}}}, "ground_state": {"method": "r²SCAN+rVV10", "program": "dft", "energy_above_hull_meV_per_atom": 0, "magnetic_order": "antiferromagnetic"}, "notes_on_the_results": {"notes": ["By Löwdin's projections, Cl's p orbital along the axis of Vzz holds 1.80 electrons, and the two across it 1.80 each on average. These counts move charge from anions to cations, so they compare only between sites with like neighbours, and to about 0.03 electron. In our tests an imbalance of under 0.2 electron followed the gradient poorly."]}, "run_times": {"this_property": ["r²SCAN+rVV10 single point with electric field gradients (16 atoms, 144 k-points, spin-polarised): 2.0 min on 16 vCPUs (Intel Xeon).", "r²SCAN+rVV10 single point (16 atoms, 144 k-points, spin-polarised): 2.3 min on 16 vCPUs (Intel Xeon).", "Together these used 69 vCPU-minutes."]}}